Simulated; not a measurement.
{"formula": "CaMg5S6", "space_group": "C2/m", "property": "Raman spectrum", "method": {"name": "harmonic modes at Γ, from force constants, Born charges and Raman tensors by perturbation theory in r²SCAN, with Placzek's formula for a powder's areas at 532 nm and 300 K, off resonance", "program": "The DFT code, with our own scripts for the modes, their symmetries and their areas", "known_error": "In our tests on 40 insulators, half of 110 measured Raman lines were met within 1.4%, and nine in ten within 7%; the line of largest area was the one that is measured strongest in 8 of 10 crystals (whose spectra we took from memory), and no efficiency was set against a measured one."}, "notes": ["Strongest means of largest area. Widths aren't calculated, and a narrow line may stand taller.", "Only a few kinds of bond are examined in naming a mode's motion, so it may also stretch others.", "The remaining notes are on the crystal's structure and ground state.", "The gap in r²SCAN is typically 20 to 30% too narrow, by our tests."], "caution": "Some of these results are doubtful; see the notes after them.", "structure": {"cell": {"a": 6.482, "b": 11.235, "c": 6.477, "beta": 109.46}, "sites": [["Ca", "2a", 0, 0, 0], ["Mg", "2d", 0, 0.5, 0.5], ["Mg", "4g", 0, 0.3324, 0], ["Mg", "4h", 0, 0.1666, 0.5], ["S", "4i", 0.2592, 0, 0.7395], ["S", "8j", 0.2408, 0.3267, 0.7446]], "relaxed_in": "r²SCAN", "starting_structure": "a calculated one from the Alexandria database"}, "values": {"lines_allowed_by_symmetry": 15, "strongest_line_cm-1": 271, "strongest_line_percent_of_area": 15, "strongest_line_efficiency_1e-9_per_cm_per_sr": 5.4, "total_efficiency_1e-9_per_cm_per_sr": 36, "lines": [{"frequency_cm-1": 158, "symmetry": "Bg", "area_percent_of_strongest": 5, "kinetic_energy_and_motion": "S 62%, Mg 38%"}, {"frequency_cm-1": 170, "symmetry": "Ag", "area_percent_of_strongest": 44, "kinetic_energy_and_motion": "S 100%"}, {"frequency_cm-1": 175, "symmetry": "Bg", "area_percent_of_strongest": 71, "kinetic_energy_and_motion": "Mg 72%, S 28%"}, {"frequency_cm-1": 178, "symmetry": "Bg", "area_percent_of_strongest": 4, "kinetic_energy_and_motion": "Mg 71%, S 29%"}, {"frequency_cm-1": 183, "symmetry": "Bg", "area_percent_of_strongest": 12, "kinetic_energy_and_motion": "Mg 76%, S 24%"}, {"frequency_cm-1": 185, "symmetry": "Ag", "area_percent_of_strongest": 58, "kinetic_energy_and_motion": "Mg 82%, S 18%"}, {"frequency_cm-1": 228, "symmetry": "Bg", "area_percent_of_strongest": 36, "kinetic_energy_and_motion": "S 82%, Mg 18%; stretches Mg–S"}, {"frequency_cm-1": 238, "symmetry": "Ag", "area_percent_of_strongest": 67, "kinetic_energy_and_motion": "S 88%; stretches Mg–S"}, {"frequency_cm-1": 246, "symmetry": "Bg", "area_percent_of_strongest": 30, "kinetic_energy_and_motion": "Mg 58%, S 42%"}, {"frequency_cm-1": 255, "symmetry": "Ag", "area_percent_of_strongest": 80, "kinetic_energy_and_motion": "Mg 68%, S 32%"}, {"frequency_cm-1": 269, "symmetry": "Bg", "area_percent_of_strongest": 17, "kinetic_energy_and_motion": "S 68%, Mg 32%; stretches Mg–S"}, {"frequency_cm-1": 271, "symmetry": "Ag", "area_percent_of_strongest": 100, "kinetic_energy_and_motion": "S 93%"}, {"frequency_cm-1": 281, "symmetry": "Bg", "area_percent_of_strongest": 28, "kinetic_energy_and_motion": "S 64%, Mg 36%; stretches Mg–S"}, {"frequency_cm-1": 285, "symmetry": "Ag", "area_percent_of_strongest": 94, "kinetic_energy_and_motion": "S 80%, Mg 20%"}, {"frequency_cm-1": 316, "symmetry": "Ag", "area_percent_of_strongest": 26, "kinetic_energy_and_motion": "S 89%"}], "optical_modes_by_where_symmetry_allows_them": {"Raman": "7Ag + 8Bg", "infrared": "7Au + 11Bu"}, "mean_electronic_permittivity": 4.89}, "ground_state": {"method": "r²SCAN", "program": "dft", "energy_above_hull_meV_per_atom": 22, "magnetic_order": "none"}, "notes_on_the_results": {"notes": ["The line at 285 cm⁻¹ is 94% as strong as the strongest, so a small error could make them change places.", "In the vibration at 271 cm⁻¹, with the largest move of an atom taken as 0.1 Å, the first-order changes of length include −0.06 to +0.09 Å for Mg–S (2.54 to 2.67 Å long, and changing most at 2.65) and 0.00 to +0.04 Å for Ca–S (2.74 to 2.75 Å long).", "For the three strongest lines, the sites with at least 15% of the kinetic energy are: S1 (66%) and S2 (27%) in the Ag line at 271 cm⁻¹; S2 (41%) and S1 (39%) in the Ag line at 285 cm⁻¹; Mg2 (34%), Mg3 (33%) and S2 (29%) in the Ag line at 255 cm⁻¹. An element's sites are numbered in the structure's order.", "A separate calculation of its harmonic spectrum, by frozen waves, found no imaginary mode at its own wavevectors."]}, "run_times": {"this_property": ["r²SCAN DFPT Γ-point phonons, permittivity and Born charges with their ground state (12 atoms, 36 k-points, further k-points of its own for the field's response): 29 s on 16 vCPUs (AMD EPYC).", "r²SCAN DFPT Raman tensors and χ⁽²⁾ with their ground state (12 atoms, 3×3×3 k-mesh, 5×5×5 k-mesh for the density and further k-points of its own for the field's response): 2.3 min on 16 vCPUs (Intel Xeon).", "Together these used 45 vCPU-minutes."]}}